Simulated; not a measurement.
{"title": "First ligand exchange, on α-cristobalite SiO₂(101) with 4.9 single silanols per nm²: TiI₄ binds at O–H and loses I as HI", "sort": "first ligand exchange", "process": "Steps of this sort occur in a precursor's half-cycle of atomic layer deposition. These molecules and this surface are one of many combinations that were calculated for comparison, and need not be a working process.", "equation": "O–H* + TiI₄ → O–TiI₃* + HI", "notation": "A star marks what is bound to the surface.", "surface": "α-cristobalite SiO₂(101) with 4.9 single silanols per nm²", "molecules": ["TiI₄, titanium tetraiodide", "HI, hydrogen iodide"], "series": [{"series": "on several surfaces: TiI₄ binds at X–H and loses I as HI", "what_changes": "the surface", "here": "α-cristobalite SiO₂(101) with 4.9 single silanols per nm²"}, {"series": "on α-cristobalite SiO₂(101) with 4.9 single silanols per nm²: MI₄ binds at O–H and loses I as HI", "what_changes": "the central atom M", "here": "Ti"}, {"series": "on α-cristobalite SiO₂(101) with 4.9 single silanols per nm²: TiL₄ binds at O–H and loses L as HL", "what_changes": "the ligand L", "here": "I"}], "method": {"slab": "The slab was cut from the bulk crystal, with two sheets of tetrahedra. Its lowest layers are held at the bulk's places, and their cut bonds are capped with H. Its top was annealed with the learned potential PET-MAD-S 1.6, and r²SCAN+rVV10 then chose among several forms. The cell has r²SCAN+rVV10's own lattice constants. For this record DFT relaxed all but the 40 held atoms of the slab's 112 (Si₃₂H₁₆O₆₄), in a periodic cell of 12.86 by 12.86 Å at 99° (1.63 nm²) that is 27.5 Å high. Any DFT that went into making the slab beforehand, as for its lattice constants, was done in our DFT code, another plane-wave PAW code.", "dft": "Plane-wave PAW DFT in VASP 6.6.1, with a cutoff of 500 eV, the Γ point alone, Gaussian smearing of 0.01 eV and a dipole correction. Each gas is one molecule in a box, at the same cutoff. The PAW datasets are VASP's H_GW, I, O_GW_new, Si and Ti_sv_GW, whose projectors are applied in real space on slabs. Structures were converged on r²SCAN+rVV10's own forces, to 0.03 eV/Å unless a doubt says otherwise, by our optimiser, in which a learned potential only chooses the next point. Each energy is then a single point from a fresh start, with its total moment held at a whole number. Where a closed shell on a slab had orbitals that polarise easily, or a narrow gap, a start with opposed moments was tried too, and a triplet if that won, if the gap was narrow or, in r²SCAN+rVV10, if one atom had filled and empty levels close together. A molecule with a small gap was tried at other total moments. Other methods began from r²SCAN+rVV10's moments, and on a slab kept an open shell's total. The lowest state is given, and that search can miss a lower one. The values in HSE06-D3(BJ), rev-vdW-DF2 and RPBE are such single points on r²SCAN+rVV10's structures, and not those methods' own minima or saddles. RPBE has no dispersion term, so can put a state that dispersion binds, as it does a large adsorbed molecule, far too high. Short launches in RPBE start each run, seed its spins, and print the charges of r²SCAN+rVV10's orbitals, which they then hold still. Their energies and forces, of which VASP can warn, aren't used.", "search": "Paths were searched with the potential PET-MAD (PET-MAD-S 1.6, learned from r²SCAN without spin), with D3(BJ) added. From 16 choices of reacting atoms it relaxed 223 poses with the bonds half made, tried to climb from 22 of them to saddles, and drove the bonds from 20 other starts, and found 32 paths, repeats included. The choices were of these sorts: at an OH bonded to one Si, with that group's own hydrogen; at an OH bonded to one Si, with the proton of a neighbour, an OH bonded to one Si; at an OH bonded to one Si, with that group's own hydrogen, from a start that also touches an OH bonded to one Si. A second learned potential made 147 further searches for saddles and relaxed 200 poses of the adsorbed gas. 4 of the lowest paths were then tried in DFT. Each saddle has a negative curvature in DFT, and was followed down on both sides. A lower path, or another reaction altogether, may exist. Any barrier between the gas and the path's start wasn't searched for in DFT.", "clusters": "A value “on a cluster” is the slab's in HSE06-D3(BJ), plus the named method's less HSE06-D3(BJ)'s on H8I4O2Si2Ti, which is cut from each structure around the reacting atoms, with H on its 6 cut bonds. A gas is its own cluster. Those runs are PySCF's, all-electron and scalar-relativistic (X2C), with density fitting and no counterpoise correction. The functionals are in x2c-TZVPPall with added diffuse functions, and the VV10 and rVV10 terms are evaluated on densities that were converged without them. Whatever the cluster leaves out, such as most of a molecule's binding by dispersion, stays the hybrid's. As a test of the cut, the change from r²SCAN+rVV10 to HSE06-D3(BJ) in the barrier differs by 0.03 eV between cluster and slab, or 4% of that value. In six other cases, ωB97M-V's values on a cluster lay a mean 0.07 eV (6%) from its values on the whole slab in our DFT code, mostly binding more, and 0.19 eV (25%) for one adsorption.", "zero_point_terms": "They are harmonic, from the vibrations of 11 atoms at and around the reacting bonds, with all the others held. Each is for r²SCAN+rVV10's own states, and needn't suit a method whose value is between others. DFT's are from central differences of 0.03 Å, which soften the turning of an X–H, so that a free H₂'s or HF's reads up to about 200i cm⁻¹. "}, "known_errors": ["This sort of step missed our check against measurements. Against 4 measured apparent activation energies, of silanes with silica's OH and of water with Al–CH₃, with zero-point terms added, r²SCAN+rVV10 was off by 0.27 eV on average (31% of their mean size), and too low in 2. On the same structures the error was 0.26 eV (30%) in HSE06-D3(BJ), 0.28 eV (33%) in rev-vdW-DF2, 0.48 eV (56%) in RPBE. Of 5 differences over 0.3 eV between those cases, r²SCAN+rVV10 had the right sign in 3, and was off by 0.45 eV (55%) on average. One reference was measured in supercritical CO₂, and one is our slope through two measured rates. No barrier of a metal precursor, or on a nitride, was checked. As a rough test of energies, one molecule's ligand exchanges in r²SCAN+rVV10 released this share of a whole cycle's measured heat, which includes the film's condensation: 72% for Al₂O₃. These checks, and any counts of repeated searches, are from calculations in our DFT code, another code. On our DFT code's structures for 81 cases, VASP's barriers and energies differed from that code's by a mean 0.016 eV in r²SCAN+rVV10 (1.4% of their mean size), by 0.009 eV or less in HSE06-D3(BJ) and RPBE (under 1%), and by 0.031 eV in rev-vdW-DF2 (3%). In the 38 quickest of 64 cases that were repeated whole, r²SCAN+rVV10's values differed by a median 0.013 eV (1%). But three of those searches ended with another path or site, and had values up to fourfold, or 1.5 eV, apart.", "In 97 random steps of this kind, searched with one potential, a second search with twice the tries found a path more than 0.1 eV lower, or one with no barrier, in 16, where barriers averaged 0.9 eV. Three slower ones hadn't ended, and neither search can find a mechanism that wasn't among its routes.", "In our DFT code, a finer k-mesh moved barriers and reaction energies by under 0.01 eV on average (under 1%), and by 0.17 eV at most.", "Energies are electronic ones, extrapolated to no smearing, with no zero-point, thermal or entropy terms and no spin–orbit coupling. They hold for this slab and coverage, and the slab's size wasn't varied for this case."], "reacting_bonds": {"site_and_mechanism": "at an OH bonded to one Si, with the proton of a neighbour, an OH bonded to one Si", "bonds_to_form": ["H109–I115", "Ti113–O98"], "bonds_to_break": ["O105–H109"], "pairs_that_the_search_drew_together": ["H102–O105"], "bonds_free_to_break_or_stay": ["Ti113–I115", "O98–H102"]}, "outcome": "Two saddles were found on the path.", "values": [{"quantity": "barrier", "definition": "The energy of saddle 1 less that of the adsorbed complex. It's the path's largest rise from a minimum to a later saddle. The path itself starts 0.26 eV above the latter, and no barrier between those two was calculated.", "eV": {"r²SCAN+rVV10": 0.72, "HSE06-D3(BJ)": 0.71, "rev-vdW-DF2": 0.64, "RPBE": 0.84, "ωB97M-V on a cluster": 0.78}, "agreement": "The slab's 3 methods with dispersion span 0.08 eV, or 11% of r²SCAN+rVV10's value.", "zero_point_term_to_add_eV": {"r²SCAN+rVV10": -0.12}}, {"quantity": "saddle's energy from the gas", "definition": "The energy of saddle 1 less that of the reactants apart. It's negative where the saddle lies below the gas's level.", "eV": {"r²SCAN+rVV10": 0.0, "HSE06-D3(BJ)": -0.3, "rev-vdW-DF2": 0.01, "RPBE": 1.29, "ωB97M-V on a cluster": -0.21}, "agreement": "The slab's 3 methods with dispersion lie on both sides of zero, and span 0.31 eV.", "zero_point_term_to_add_eV": {"r²SCAN+rVV10": -0.11}}, {"quantity": "reverse barrier", "definition": "The energy of saddle 1 less that of the path's end. It's the largest such rise on the way back from the path's end.", "eV": {"r²SCAN+rVV10": 0.75, "HSE06-D3(BJ)": 0.78, "rev-vdW-DF2": 0.7, "RPBE": 0.98, "ωB97M-V on a cluster": 0.93}, "agreement": "The slab's 3 methods with dispersion span 0.08 eV, or 11% of r²SCAN+rVV10's value.", "zero_point_term_to_add_eV": {"r²SCAN+rVV10": 0.01}}, {"quantity": "largest rise", "definition": "Each method's own largest rise from one state to a later one, between the reactants and the products, among the states that it calculated. In r²SCAN+rVV10 it's from the adsorbed complex to saddle 1.", "eV": {"r²SCAN+rVV10": 0.72, "HSE06-D3(BJ)": 0.71, "rev-vdW-DF2": 0.64, "RPBE": 1.29, "ωB97M-V on a cluster": 0.78}, "agreement": "The slab's 3 methods with dispersion span 0.08 eV, or 11% of r²SCAN+rVV10's value.", "zero_point_term_to_add_eV": {"r²SCAN+rVV10": -0.12}}, {"quantity": "adsorption energy", "definition": "The energy of the adsorbed complex less that of the reactants apart. It's negative where the gas binds, before it reacts. Places near the reacting sites were searched, and DFT also began from the lowest pose of a separate search over the whole face.", "eV": {"r²SCAN+rVV10": -0.72, "HSE06-D3(BJ)": -1.0, "rev-vdW-DF2": -0.62, "RPBE": 0.44, "ωB97M-V on a cluster": -0.98}, "agreement": "The slab's 3 methods with dispersion agree on the sign, and span 0.38 eV, or 53% of r²SCAN+rVV10's value. RPBE, without dispersion, has the opposite sign to r²SCAN+rVV10.", "zero_point_term_to_add_eV": {"r²SCAN+rVV10": 0.01}}, {"quantity": "reaction energy", "definition": "The energy of the products apart less that of the reactants apart. It's negative where the step releases energy. The surface after was relaxed from this path's end, and may not be in its lowest form.", "eV": {"r²SCAN+rVV10": -0.31, "HSE06-D3(BJ)": -0.56, "rev-vdW-DF2": -0.26, "RPBE": 0.3, "ωB97M-V on a cluster": -0.69}, "agreement": "The slab's 3 methods with dispersion agree on the sign, and span 0.30 eV, or 97% of r²SCAN+rVV10's value. RPBE, without dispersion, has the opposite sign to r²SCAN+rVV10.", "zero_point_term_to_add_eV": {"r²SCAN+rVV10": -0.16}}, {"quantity": "reaction energy to the lowest product found", "definition": "The same equation's energy, to the lowest product of a separate search over sites and conformers, which a learned potential proposed and DFT relaxed. No path to that product was calculated. This case's series take this value. Its route or site, before it relaxed: at an OH bonded to one Si, with the proton of a neighbour, an OH bonded to one Si. In it O98 is bonded to Si74 and Ti113; H102 is bonded to O105; O105 is bonded to H102 and Si81; Ti113 is bonded to O98, I114, I117 and I116.", "eV": {"r²SCAN+rVV10": -0.4, "HSE06-D3(BJ)": -0.64, "rev-vdW-DF2": -0.37, "RPBE": 0.2}, "agreement": "The slab's 3 methods with dispersion agree on the sign, and span 0.27 eV, or 68% of r²SCAN+rVV10's value. RPBE, without dispersion, has the opposite sign to r²SCAN+rVV10."}, {"quantity": "reaction energy before anything leaves", "definition": "The energy of the path's end less that of the reactants apart.", "eV": {"r²SCAN+rVV10": -0.74, "HSE06-D3(BJ)": -1.07, "rev-vdW-DF2": -0.68, "RPBE": 0.31, "ωB97M-V on a cluster": -1.14}, "agreement": "The slab's 3 methods with dispersion agree on the sign, and span 0.39 eV, or 53% of r²SCAN+rVV10's value. RPBE, without dispersion, has the opposite sign to r²SCAN+rVV10.", "zero_point_term_to_add_eV": {"r²SCAN+rVV10": -0.11}}, {"quantity": "desorption energy of what leaves", "definition": "The energy of the products apart less that of the path's end. It includes the surface's relaxation afterwards, and no barrier to it was searched for.", "eV": {"r²SCAN+rVV10": 0.43, "HSE06-D3(BJ)": 0.52, "rev-vdW-DF2": 0.42, "RPBE": -0.01, "ωB97M-V on a cluster": 0.44}, "agreement": "The slab's 3 methods with dispersion agree on the sign, and span 0.10 eV, or 23% of r²SCAN+rVV10's value.", "zero_point_term_to_add_eV": {"r²SCAN+rVV10": -0.04}}], "rate_constants": {"about": "log₁₀ of rates in s⁻¹ over one saddle at one site, by harmonic transition-state theory. Each takes its method's energies, and r²SCAN+rVV10's quantum vibrations of the atoms that the zero-point terms cover, with those under 50 cm⁻¹ raised to that. The spread is that of the methods with dispersion. It isn't the whole error, since tunnelling, other paths, anharmonic motion and the other atoms' entropy are left out. None is given where a barrier is too low for the theory, or from a molecule that the method binds by under 3kT. They haven't been checked against measurements, and aren't rates of growth or etching.", "tables": [{"of": "From the gas over saddle 1. It's for a free site and an ideal gas at 1 Torr, and holds while adsorbed molecules mostly desorb again. None is given where they would mostly fill the site.", "rates": [{"celsius": 100, "log10_per_second": {"r²SCAN+rVV10": -0.2, "HSE06-D3(BJ)": 3.8, "rev-vdW-DF2": -0.4, "RPBE": -17.6, "ωB97M-V on a cluster": 2.5}, "spread_in_decades": 4.2}, {"celsius": 200, "log10_per_second": {"r²SCAN+rVV10": -0.4, "HSE06-D3(BJ)": 2.8, "rev-vdW-DF2": -0.6, "RPBE": -14.1, "ωB97M-V on a cluster": 1.8}, "spread_in_decades": 3.4}, {"celsius": 300, "log10_per_second": {"r²SCAN+rVV10": -0.5, "HSE06-D3(BJ)": 2.1, "rev-vdW-DF2": -0.6, "RPBE": -11.8, "ωB97M-V on a cluster": 1.3}, "spread_in_decades": 2.7}, {"celsius": 400, "log10_per_second": {"r²SCAN+rVV10": -0.6, "HSE06-D3(BJ)": 1.7, "rev-vdW-DF2": -0.7, "RPBE": -10.2, "ωB97M-V on a cluster": 1.0}, "spread_in_decades": 2.4}]}, {"of": "From the adsorbed complex over saddle 1. The molecule can desorb instead, so this doesn't rank gases by how readily they react.", "rates": [{"celsius": 100, "log10_per_second": {"r²SCAN+rVV10": 4.1, "HSE06-D3(BJ)": 4.3, "rev-vdW-DF2": 5.2, "RPBE": null, "ωB97M-V on a cluster": 3.3}, "spread_in_decades": 1.9}, {"celsius": 200, "log10_per_second": {"r²SCAN+rVV10": 5.8, "HSE06-D3(BJ)": 6.0, "rev-vdW-DF2": 6.7, "RPBE": null, "ωB97M-V on a cluster": 5.2}, "spread_in_decades": 1.5}, {"celsius": 300, "log10_per_second": {"r²SCAN+rVV10": 6.9, "HSE06-D3(BJ)": 7.0, "rev-vdW-DF2": 7.6, "RPBE": null, "ωB97M-V on a cluster": 6.4}, "spread_in_decades": 1.2}, {"celsius": 400, "log10_per_second": {"r²SCAN+rVV10": 7.7, "HSE06-D3(BJ)": 7.8, "rev-vdW-DF2": 8.3, "RPBE": null, "ωB97M-V on a cluster": 7.2}, "spread_in_decades": 1.1}]}, {"of": "Backwards from the path's end over saddle 1. The molecule can desorb instead, so this doesn't rank gases by how readily they react.", "rates": [{"celsius": 100, "log10_per_second": {"r²SCAN+rVV10": 1.3, "HSE06-D3(BJ)": 0.9, "rev-vdW-DF2": 2.0, "RPBE": null, "ωB97M-V on a cluster": -1.2}, "spread_in_decades": 3.2}, {"celsius": 200, "log10_per_second": {"r²SCAN+rVV10": 3.4, "HSE06-D3(BJ)": 3.1, "rev-vdW-DF2": 3.9, "RPBE": null, "ωB97M-V on a cluster": 1.4}, "spread_in_decades": 2.5}, {"celsius": 300, "log10_per_second": {"r²SCAN+rVV10": 4.7, "HSE06-D3(BJ)": 4.5, "rev-vdW-DF2": 5.2, "RPBE": null, "ωB97M-V on a cluster": 3.1}, "spread_in_decades": 2.1}, {"celsius": 400, "log10_per_second": {"r²SCAN+rVV10": 5.7, "HSE06-D3(BJ)": 5.4, "rev-vdW-DF2": 6.0, "RPBE": null, "ωB97M-V on a cluster": 4.3}, "spread_in_decades": 1.7}]}]}, "notes": ["HSE06-D3(BJ)'s exact exchange is on VASP's coarser grid (PRECFOCK = Fast). "], "states": {"about": "All of these are r²SCAN+rVV10's, unless a key names another method. An atom's number is its place in the cell, and a bonded neighbour is any atom within about 1.3 times the sum of the covalent radii, which at a saddle can be a mere contact. Energies count from the surface before the step, with any arriving gas far away. An imaginary wavenumber is from DFT's curvature along a direction that the optimiser's model gave, so its size is roughly a lower limit. Stiff vibrations are the harmonic ones above 1300 cm⁻¹, of the atoms around the reacting bonds alone. A slab's gap and edges are those of the whole thin slab at its k-points, surface states and underside included, so they aren't the material's own. Where a molecule has no bound empty level, its LUMO is a state of its box. The dipole is the whole cell's, and is positive where its positive end is on top. Bader's charges are from VASP's smooth valence density, in basins that critic2 found, and in tests lay up to 0.23 e from those of our DFT code (about 6% of Si's, and 10% of H's). ", "in_order": [{"state": "the surface before the step", "is": "a minimum", "lengths_Å": {"O105–H109": 0.96, "H102–O105": 2.31, "O98–H102": 0.97}, "stiff_vibrations_per_cm": [3706, 3773], "bonded_neighbours_Å": {"O98": "H102 0.97, Si74 1.63", "H102": "O98 0.97", "O105": "H109 0.96, Si81 1.63", "H109": "O105 0.96"}, "bader_charges_e": {"O98": -1.5, "H102": 0.7, "O105": -1.49, "H109": 0.69}, "gap_eV": {"r²SCAN+rVV10": 6.71, "HSE06-D3(BJ)": 7.75}, "band_edges_from_the_vacuum_eV": {"r²SCAN+rVV10": {"highest_filled": -8.31, "lowest_empty": -1.6}, "HSE06-D3(BJ)": {"highest_filled": -9.2, "lowest_empty": -1.44}}, "dipole_e_Å": -0.1}, {"state": "the arriving gas", "is": "a molecule of TiI₄", "lengths_Å": {"Ti113–I115": 2.54}, "bonded_neighbours_Å": {"Ti113": "I115 2.54, I114 2.54, I117 2.54, I116 2.54", "I115": "Ti113 2.54"}, "bader_charges_e": {"Ti113": 1.66, "I115": -0.41}, "homo_lumo_gap_eV": {"r²SCAN+rVV10": 2.64, "HSE06-D3(BJ)": 3.39}}, {"state": "the adsorbed complex", "is": "a minimum off the path, the lowest that was found with the gas whole, which may lie at another site", "energy_eV": -0.72, "lengths_Å": {"Ti113–I115": 2.68, "Ti113–O105": 2.22, "Ti113–H109": 2.71}, "stiff_vibrations_per_cm": [3504, 3679], "bonded_neighbours_Å": {"O105": "H109 0.98, Si81 1.67, Ti113 2.22", "H109": "O105 0.98", "Ti113": "O105 2.22, I114 2.57, I117 2.58, I116 2.60, I115 2.68", "I115": "Ti113 2.68"}, "bader_charges_e": {"O105": -1.52, "H109": 0.71, "Ti113": 1.75, "I115": -0.5, "sum over the atoms from the gas": 0.06}, "gap_eV": {"r²SCAN+rVV10": 2.02, "HSE06-D3(BJ)": 2.86}, "dipole_e_Å": -0.28, "other_bonds_since_the_reactants": "O105–Ti113 formed"}, {"state": "the path's start", "is": "a minimum", "energy_eV": -0.46, "lengths_Å": {"H109–I115": 2.61, "Ti113–O98": 2.2, "O105–H109": 0.97, "H102–O105": 3.02, "Ti113–I115": 2.82, "O98–H102": 0.98}}, {"state": "saddle 1", "is": "a saddle", "energy_eV": 0.0, "lengths_Å": {"H109–I115": 2.3, "Ti113–O98": 1.96, "O105–H109": 1.01, "H102–O105": 1.21, "Ti113–I115": 2.94, "O98–H102": 1.28}, "angles_deg": {"O105–H109–I115": 148, "Ti113–I115–H109": 79, "I115–Ti113–O98": 86, "H102–O98–Ti113": 110}, "imaginary_wavenumber_per_cm": 861, "stiff_vibrations_per_cm": [1657, 2964], "bonded_neighbours_Å": {"O98": "Si74 1.68, Ti113 1.96", "H102": "O105 1.21", "O105": "H109 1.01, H102 1.21, Si81 1.70", "H109": "O105 1.01", "Ti113": "O98 1.96, I114 2.58, I116 2.60, I117 2.62, I115 2.94", "I115": "Ti113 2.94"}, "bader_charges_e": {"O98": -1.45, "H102": 0.66, "O105": -1.43, "H109": 0.63, "Ti113": 1.8, "I115": -0.55}, "gap_eV": {"r²SCAN+rVV10": 1.67, "HSE06-D3(BJ)": 2.44}, "dipole_e_Å": -0.45}, {"state": "intermediate 1", "is": "a minimum", "energy_eV": -0.62, "lengths_Å": {"H109–I115": 2.09, "Ti113–O98": 1.78, "O105–H109": 1.08, "H102–O105": 0.98, "Ti113–I115": 2.99, "O98–H102": 3.7}}, {"state": "saddle 2", "is": "a saddle", "energy_eV": -0.54, "lengths_Å": {"H109–I115": 1.77, "Ti113–O98": 1.79, "O105–H109": 1.39, "H102–O105": 0.97, "Ti113–I115": 3.31, "O98–H102": 3.69}, "angles_deg": {"O105–H109–I115": 175, "Ti113–I115–H109": 86, "I115–Ti113–O98": 85, "H102–O98–Ti113": 92}, "stiff_vibrations_per_cm": [3621], "bonded_neighbours_Å": {"O98": "Si74 1.63, Ti113 1.79", "H102": "O105 0.97", "O105": "H102 0.97, Si81 1.66", "H109": "I115 1.77", "Ti113": "O98 1.79, I117 2.58, I114 2.60, I116 2.61, I115 3.31", "I115": "H109 1.77, Ti113 3.31"}, "bader_charges_e": {"O98": -1.36, "H102": 0.74, "O105": -1.46, "H109": 0.29, "Ti113": 1.84, "I115": -0.28}, "gap_eV": {"r²SCAN+rVV10": 2.08, "HSE06-D3(BJ)": 2.86}, "dipole_e_Å": -0.42}, {"state": "the path's end", "is": "a minimum", "energy_eV": -0.74, "lengths_Å": {"H109–I115": 1.64, "Ti113–O98": 1.77, "O105–H109": 1.92, "H102–O105": 0.97, "Ti113–I115": 4.97, "O98–H102": 3.45}, "stiff_vibrations_per_cm": [2078, 3750], "bonded_neighbours_Å": {"O98": "Si74 1.64, Ti113 1.77", "H102": "O105 0.97", "O105": "H102 0.97, Si81 1.63", "H109": "I115 1.64", "Ti113": "O98 1.77, I117 2.54, I116 2.56, I114 2.56", "I115": "H109 1.64"}, "bader_charges_e": {"O98": -1.35, "H102": 0.71, "O105": -1.5, "H109": 0.06, "Ti113": 1.82, "I115": -0.05}, "gap_eV": {"r²SCAN+rVV10": 2.66, "HSE06-D3(BJ)": 3.43}, "dipole_e_Å": -0.15}, {"state": "the surface after the step", "is": "a minimum", "lengths_Å": {"Ti113–O98": 1.77, "H102–O105": 0.96, "O98–H102": 3.47}, "stiff_vibrations_per_cm": [3787], "bonded_neighbours_Å": {"O98": "Si74 1.64, Ti113 1.77", "H102": "O105 0.96", "O105": "H102 0.96, Si81 1.61", "Ti113": "O98 1.77, I117 2.54, I114 2.55, I116 2.57"}, "bader_charges_e": {"O98": -1.35, "H102": 0.69, "O105": -1.49, "Ti113": 1.82}, "gap_eV": {"r²SCAN+rVV10": 2.71, "HSE06-D3(BJ)": 3.46}, "band_edges_from_the_vacuum_eV": {"r²SCAN+rVV10": {"highest_filled": -7.03, "lowest_empty": -4.32}, "HSE06-D3(BJ)": {"highest_filled": -7.43, "lowest_empty": -3.97}}, "dipole_e_Å": -0.1}, {"state": "the leaving gas", "is": "a molecule of HI", "lengths_Å": {"H109–I115": 1.61}, "stiff_vibrations_per_cm": [2343], "bonded_neighbours_Å": {"H109": "I115 1.61", "I115": "H109 1.61"}, "bader_charges_e": {"H109": -0.04, "I115": 0.04}, "homo_lumo_gap_eV": {"r²SCAN+rVV10": 5.61, "HSE06-D3(BJ)": 6.2}}]}, "structures": {"about": "Positions in Å of the reacting groups and the atoms that hold them, with the vacuum along +z. The slab is periodic in its plane, so two bonded atoms may be printed a cell apart. The minima and saddles are r²SCAN+rVV10's.", "the path's start": "Si74 1.18 10.52 12.44; Si81 5.12 12.23 12.75; O98 1.31 11.12 14.01; H102 1.98 11.82 14.11; O105 4.96 11.33 14.09; H109 4.63 11.74 14.90; Ti113 0.64 10.86 16.09; I114 1.15 10.12 18.50; I115 2.70 12.77 16.32; I116 -1.43 12.32 16.28; I117 -0.34 8.62 15.32", "saddle 1": "Si74 1.37 10.61 12.46; Si81 5.02 12.37 12.64; O98 1.97 11.09 13.95; H102 3.23 11.31 13.93; O105 4.41 11.59 14.02; H109 4.35 12.17 14.85; Ti113 1.33 10.98 15.80; I114 2.89 9.72 17.41; I115 3.02 13.33 16.33; I116 -0.67 12.46 16.58; I117 -0.21 8.89 15.39", "saddle 2": "Si74 1.14 10.56 12.41; Si81 5.11 12.25 12.71; O98 1.19 11.12 13.94; H102 4.82 10.54 14.22; O105 4.97 11.50 14.19; H109 4.22 12.17 15.15; Ti113 0.94 10.70 15.66; I114 2.90 9.21 16.50; I115 3.18 13.06 16.27; I116 -0.53 12.42 16.96; I117 -0.82 8.82 15.49", "the path's end": "Si74 1.15 10.54 12.37; Si81 5.12 12.27 12.77; O98 1.18 11.07 13.92; H102 4.58 10.78 14.40; O105 5.03 11.62 14.27; H109 4.51 13.01 15.50; Ti113 0.80 10.68 15.61; I114 2.96 10.01 16.81; I115 4.04 14.39 16.25; I116 -0.33 12.67 16.75; I117 -0.79 8.69 15.62"}, "run_times": ["search for the step's paths with the learned potential PET-MAD and D3(BJ) (117 atoms): 3,525 s on 16 vCPUs (AMD EPYC).", "first guesses at the step's saddles with the learned potential PET-MAD and D3(BJ) (117 atoms): 471 s on 16 vCPUs (AMD EPYC).", "searches for saddles and their ends with a learned potential, and not DFT, 3 runs (117 atoms): 13 to 239 s each on one shared H100.", "relaxations with a learned potential, and not DFT, 2 runs (115 to 117 atoms): 22 to 34 s each on one shared H100.", "checks of the proposed structures with the learned potential PET-MAD and D3(BJ), 2 runs (117 atoms): 52 to 460 s each on 8 vCPUs (AMD EPYC).", "search for the lowest product with the learned potential PET-MAD and D3(BJ) (117 atoms): 512 s on 16 vCPUs (AMD EPYC).", "single points of a molecule or a capped cluster in HSE06-D3(BJ), ωB97M-V, r²SCAN+rVV10, in a triple-zeta basis, in PySCF, 3 runs (2 to 12 atoms): 13 to 110 s each on 8 vCPUs (AMD EPYC).", "single points of a molecule or a capped cluster in HSE06-D3(BJ), ωB97M-V, r²SCAN+rVV10, in a triple-zeta basis, in PySCF, 5 runs (15 to 17 atoms): 233 to 421 s each on 16 vCPUs (AMD EPYC, Intel Xeon)."]}